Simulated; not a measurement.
{"material": "amorphous SiO₂/largely crystalline HfO₂ with an oxide layer of 75% Ac and 25% Mg", "family": "dipole layers between amorphous silica and largely crystalline hafnia", "design": {"dopant": "Mg", "codopant": "Ac", "share": 75}, "added_cations_1e14_per_cm2": {"Ac": 5.44, "Mg": 1.81}, "method": "Learned potentials made this structure. NEP89 quenched the two films, and PET-MAD relaxed them, and then, with every mass set to 25 u, melted the middle of the stack at 5000 K, held it at 3200 K for 4.5 ps, cooled it to 1400 K in 9 ps and then to 100 K, and relaxed it. r²SCAN at 500 eV (PAW, Γ point, dipole correction) then relaxed it for up to 12 steps, towards 0.12 eV/Å. Atoms tagged 0 stayed where the potentials put them, and those tagged 2 moved as one body. The undoped stacks' and crystalline oxides' values were calculated beforehand in the DFT code, with the same PAW files. A threshold shift is the vacuum step of a blank, which is the same stack with a layer of HfO₂, less this stack's.", "check_against_measurements": "This method missed its check: for six elements, differences between mean shifts were 0.32 V off, where 0.25 was allowed and predicting no change gives 0.44. That supports a large change's direction, and not its size. The other quantities are unchecked. No measured shift was compared for Ac.", "limits": "There is no silicon channel, gate metal or fixed charge, and the layer was put at the interface by hand. The potentials have no explicit long-range electrostatics. PET-MAD's energies favour large dipoles more than r²SCAN's do, so it probably exaggerates differences between layers. The slab's free faces can set its gap. The melt's height is fixed by an assumed volume for each oxide, which the added thickness mostly repeats.", "note": "This is one small glass. Its step scatters from glass to glass by 0.6 to 1.2 V, depending on the layer, so only the mean of many is a prediction. A state's shares are as the DFT code divides it among the atoms, and another division would give other shares.", "zero_of_the_shifts": "The blank only adds HfO₂ to HfO₂, which should shift nothing, yet its vacuum step lies 0.26 ± 0.05 V from that of the stack with no layer, for an unknown cause. So the zero of these shifts is unsure by about that much, and those from the blank were mostly more negative than the measured ones.", "threshold_shift_of_all_cells_V": {"mean": -0.437, "standard_error": 0.076, "cells": 127, "mean_from_the_stack_with_no_layer": -0.168}, "r2SCAN": {"vacuum_step_hafnia_less_silica_eV": -2.24, "slab_gap_eV": 3.499, "highest_filled_state_shares": {"Si": 0.02, "O": 0.95, "Hf": 0.0, "Ac": 0.02, "Mg": 0.0}, "lowest_empty_state_shares": {"Si": 0.0, "O": 0.39, "Hf": 0.61, "Ac": 0.0, "Mg": 0.0}, "threshold_shift_V": 0.993, "largest_force_left_eV_per_angstrom": 0.098, "dopants": {"Ac": {"effective_coordination_number": 6.32, "oxygen_bond_angstrom": 2.567, "share_of_its_oxygens_on_Si": 0.63, "share_of_its_oxygens_on_Hf": 0.44}, "Mg": {"effective_coordination_number": 3.85, "oxygen_bond_angstrom": 2.016, "share_of_its_oxygens_on_Si": 0.67, "share_of_its_oxygens_on_Hf": 0.33}}, "Si_O_Si_bridges": 39, "oxygens_on_one_Si": 18, "O_O_bonds": 0}, "structure_from_the_learned_potentials": {"cell_angstrom": [10.5, 10.5, 29.0], "elements": "Si O O O O O O Si O Si O O Si O Si Si O O O O O O O Si O Si Si Si O Si O O Si O Si O O O Si Si O O O O O O Si Si O O O O O O Si Si O O O O O Si Si O O O O Si O Si O Si Hf O O Hf O O Hf Hf Hf O O Hf O O Hf O O O O O O Hf Hf O O Hf O O O O O O O O Hf O O Hf O O Hf Hf O O Hf O O O O O O Hf O Hf O O O Hf O O O Hf Hf Hf Hf O O O O O Hf Hf Ac Ac O Ac O Ac O O O O O Ac Mg O Mg O Ac O O", "tags": "1110101010101110100110010101011000111110100101100001110011010011010000012111122211122211212122121112111211122212212212112221211112122121212122221111111111111111111", "positions_angstrom": [[8.917, 4.677, 11.634], [3.851, 1.449, 12.076], [0.76, 3.439, 17.752], [4.388, 4.452, 5.926], [2.043, 7.475, 11.468], [7.135, 4.186, 5.858], [3.018, 9.832, 10.793], [8.097, 5.47, 6.234], [7.497, 2.168, 12.047], [2.338, 1.19, 5.67], [6.602, 1.455, 9.642], [5.652, 2.505, 7.303], [5.594, 7.627, 9.47], [6.747, 6.532, 9.829], [8.629, 9.464, 15.14], [0.326, 8.301, 8.295], [7.988, 10.274, 11.188], [5.387, 7.601, 7.903], [7.51, 8.94, 6.837], [9.309, 1.629, 10.144], [2.134, 5.831, 13.613], [2.685, 3.723, 7.638], [7.8, 0.941, 7.427], [0.182, 2.328, 10.579], [9.202, 10.196, 5.281], [7.821, 1.347, 10.749], [0.176, 9.542, 5.613], [0.098, 3.187, 16.248], [9.549, 5.746, 5.533], [2.848, 0.934, 10.918], [10.235, 3.526, 11.673], [5.148, 8.707, 5.641], [6.307, 1.23, 8.075], [0.181, 9.492, 7.227], [4.595, 0.549, 13.224], [0.441, 1.736, 15.668], [9.806, 8.326, 9.505], [5.532, 1.272, 14.316], [7.346, 5.261, 8.987], [5.132, 10.328, 5.898], [7.42, 8.012, 12.13], [1.743, 5.409, 5.698], [5.978, 4.854, 8.14], [1.467, 9.182, 18.26], [0.517, 6.892, 7.505], [3.236, 1.704, 9.527], [2.531, 7.324, 13.084], [0.481, 6.482, 5.931], [0.49, 7.967, 5.145], [2.345, 2.781, 5.212], [3.814, 0.568, 5.352], [6.078, 9.04, 10.052], [4.129, 7.409, 10.103], [9.863, 5.96, 11.989], [2.765, 4.144, 6.068], [6.256, 7.944, 6.573], [8.137, 4.493, 10.209], [5.615, 9.974, 12.481], [8.501, 5.274, 7.809], [1.271, 1.313, 11.304], [6.557, 0.323, 5.235], [7.849, 10.387, 6.166], [6.716, 9.316, 11.51], [1.854, 8.437, 8.978], [1.267, 0.123, 5.04], [0.933, 2.808, 9.234], [5.297, 0.058, 7.523], [2.272, 2.344, 8.383], [1.971, 1.234, 7.254], [5.749, 4.013, 6.749], [7.004, 6.656, 5.954], [2.781, 8.297, 10.269], [9.836, 2.22, 23.524], [4.054, 8.816, 18.969], [7.031, 3.931, 20.294], [0.221, 5.716, 19.801], [2.486, 2.114, 18.753], [3.438, 3.969, 23.951], [1.996, 7.468, 22.429], [4.587, 5.717, 23.517], [2.758, 4.111, 18.406], [9.237, 9.638, 18.746], [3.421, 4.461, 16.521], [9.835, 5.719, 23.533], [5.836, 5.718, 21.932], [5.878, 0.467, 23.898], [0.612, 2.373, 19.754], [0.544, 4.386, 15.207], [8.687, 7.471, 23.96], [1.703, 7.459, 20.256], [8.69, 0.476, 23.959], [9.401, 1.826, 18.83], [8.688, 3.968, 23.954], [4.585, 9.215, 23.523], [0.256, 9.032, 19.896], [0.586, 9.213, 21.948], [6.779, 5.179, 18.087], [8.47, 3.772, 18.502], [6.578, 9.522, 17.978], [0.63, 3.971, 23.897], [6.58, 7.425, 20.069], [4.206, 6.036, 18.597], [9.744, 3.94, 20.121], [3.114, 9.216, 22.135], [9.608, 7.387, 19.953], [1.349, 0.412, 20.248], [2.704, 7.466, 18.263], [8.366, 2.221, 22.135], [0.63, 0.47, 23.898], [7.252, 7.47, 22.426], [8.087, 0.291, 16.025], [3.438, 7.468, 23.95], [9.837, 9.219, 23.535], [5.729, 5.531, 19.821], [8.365, 9.222, 22.148], [3.11, 5.718, 22.134], [8.037, 0.542, 18.04], [0.593, 2.218, 21.942], [6.842, 2.265, 18.15], [7.084, 0.473, 20.223], [0.584, 5.722, 21.946], [3.117, 2.217, 22.141], [5.879, 3.974, 23.898], [5.781, 2.199, 19.86], [3.439, 0.466, 23.954], [5.779, 9.344, 19.814], [9.394, 5.519, 18.195], [8.951, 3.307, 16.521], [9.423, 9.969, 13.842], [7.253, 0.471, 22.431], [4.123, 7.471, 13.35], [8.364, 5.721, 22.145], [5.878, 7.464, 23.894], [5.336, 5.096, 16.625], [7.25, 3.971, 22.426], [2.917, 0.168, 18.722], [4.585, 2.218, 23.53], [2.744, 7.555, 16.308], [5.839, 2.224, 21.947], [1.554, 5.809, 18.208], [0.629, 7.47, 23.907], [5.839, 9.214, 21.941], [2.001, 3.967, 22.425], [2.002, 0.467, 22.427], [7.545, 2.501, 14.352], [6.325, 6.47, 13.6], [1.401, 8.34, 13.667], [9.939, 8.439, 11.844], [4.555, 3.742, 19.454], [1.303, 10.007, 15.376], [9.683, 8.664, 16.104], [5.589, 6.871, 16.007], [6.16, 4.364, 15.052], [1.773, 4.106, 20.279], [7.346, 8.48, 14.958], [4.982, 9.265, 15.753], [2.075, 5.702, 15.607], [7.953, 4.608, 12.926], [0.548, 4.839, 13.255], [4.547, 0.607, 19.867], [8.271, 7.498, 17.712], [3.35, 0.115, 16.85], [3.485, 10.238, 14.062]]}, "structure_after_r2SCAN": {"cell_angstrom": [10.5, 10.5, 29.0], "elements": "Si O O O O O O Si O Si O O Si O Si Si O O O O O O O Si O Si Si Si O Si O O Si O Si O O O Si Si O O O O O O Si Si O O O O O O Si Si O O O O O Si Si O O O O Si O Si O Si Hf O O Hf O O Hf Hf Hf O O Hf O O Hf O O O O O O Hf Hf O O Hf O O O O O O O O Hf O O Hf O O Hf Hf O O Hf O O O O O O Hf O Hf O O O Hf O O O Hf Hf Hf Hf O O O O O Hf Hf Ac Ac O Ac O Ac O O O O O Ac Mg O Mg O Ac O O", "tags": "1110101010101110100110010101011000111110100101100001110011010011010000012111122211122211212122121112111211122212212212112221211112122121212122221111111111111111111", "positions_angstrom": [[8.787, 4.53, 11.624], [3.791, 1.473, 12.054], [0.338, 3.308, 17.657], [4.388, 4.452, 5.926], [1.971, 7.509, 11.473], [7.135, 4.186, 5.858], [3.054, 9.823, 10.745], [8.097, 5.47, 6.234], [7.53, 2.188, 11.964], [2.338, 1.19, 5.67], [6.574, 1.42, 9.639], [5.652, 2.505, 7.303], [5.551, 7.602, 9.474], [6.738, 6.529, 9.816], [8.294, 9.33, 15.132], [0.326, 8.301, 8.295], [7.839, 10.219, 11.248], [5.387, 7.601, 7.903], [7.51, 8.94, 6.837], [9.293, 1.469, 10.092], [1.957, 5.748, 13.56], [2.685, 3.723, 7.638], [7.8, 0.941, 7.427], [0.133, 2.241, 10.529], [9.202, 10.196, 5.281], [7.798, 1.27, 10.724], [0.176, 9.542, 5.613], [-0.322, 3.2, 16.137], [9.549, 5.746, 5.533], [2.83, 0.918, 10.879], [10.129, 3.405, 11.629], [5.148, 8.707, 5.641], [6.307, 1.23, 8.075], [0.181, 9.492, 7.227], [4.38, 0.502, 13.229], [-0.078, 1.797, 15.397], [9.769, 8.317, 9.465], [5.293, 1.125, 14.39], [7.334, 5.251, 8.981], [5.132, 10.328, 5.898], [7.192, 7.942, 12.167], [1.743, 5.409, 5.698], [5.978, 4.854, 8.14], [0.996, 9.044, 18.203], [0.517, 6.892, 7.505], [3.244, 1.719, 9.516], [2.314, 7.28, 13.102], [0.481, 6.482, 5.931], [0.49, 7.967, 5.145], [2.345, 2.781, 5.212], [3.814, 0.568, 5.352], [5.966, 9.031, 10.066], [4.078, 7.34, 10.099], [9.739, 5.832, 11.902], [2.765, 4.144, 6.068], [6.256, 7.944, 6.573], [8.032, 4.397, 10.182], [5.423, 9.923, 12.506], [8.501, 5.274, 7.809], [1.246, 1.254, 11.245], [6.557, 0.323, 5.235], [7.849, 10.387, 6.166], [6.544, 9.279, 11.558], [1.843, 8.438, 8.972], [1.267, 0.123, 5.04], [0.9, 2.77, 9.206], [5.297, 0.058, 7.523], [2.272, 2.344, 8.383], [1.971, 1.234, 7.254], [5.749, 4.013, 6.749], [7.004, 6.656, 5.954], [2.753, 8.284, 10.272], [9.283, 2.078, 23.46], [3.549, 8.677, 18.999], [6.536, 3.781, 20.261], [-0.257, 5.581, 19.716], [2.011, 1.974, 18.702], [2.885, 3.827, 23.887], [1.443, 7.325, 22.365], [4.034, 5.575, 23.453], [2.302, 3.984, 18.317], [8.727, 9.495, 18.737], [3.022, 4.342, 16.471], [9.282, 5.577, 23.469], [5.283, 5.576, 21.868], [5.325, 0.325, 23.834], [0.144, 2.234, 19.666], [0.18, 4.441, 15.184], [8.134, 7.328, 23.896], [1.205, 7.313, 20.217], [8.137, 0.334, 23.895], [8.959, 1.696, 18.713], [8.135, 3.826, 23.89], [4.032, 9.072, 23.459], [-0.23, 8.89, 19.817], [0.033, 9.07, 21.884], [6.335, 5.02, 18.055], [8.018, 3.645, 18.423], [6.089, 9.382, 17.92], [0.076, 3.829, 23.833], [6.091, 7.287, 20.043], [3.716, 5.915, 18.607], [9.271, 3.793, 20.048], [2.561, 9.074, 22.071], [9.134, 7.243, 19.893], [0.852, 0.274, 20.205], [2.242, 7.339, 18.204], [7.812, 2.078, 22.071], [0.077, 0.327, 23.833], [6.698, 7.327, 22.362], [7.75, 0.155, 16.033], [2.885, 7.325, 23.886], [9.284, 9.076, 23.47], [5.25, 5.397, 19.742], [7.812, 9.079, 22.084], [2.557, 5.576, 22.07], [7.561, 0.395, 18.004], [0.04, 2.076, 21.878], [6.386, 2.131, 18.086], [6.595, 0.341, 20.187], [0.031, 5.58, 21.882], [2.564, 2.074, 22.077], [5.326, 3.832, 23.834], [5.308, 2.07, 19.781], [2.886, 0.323, 23.89], [5.295, 9.205, 19.741], [8.939, 5.389, 18.137], [8.54, 3.303, 16.453], [9.077, 9.89, 13.85], [6.7, 0.328, 22.367], [3.876, 7.489, 13.487], [7.81, 5.578, 22.08], [5.325, 7.322, 23.829], [4.98, 4.863, 16.517], [6.696, 3.828, 22.362], [2.448, 0.023, 18.648], [4.032, 2.075, 23.466], [2.428, 7.425, 16.276], [5.286, 2.082, 21.883], [1.098, 5.686, 18.14], [0.076, 7.328, 23.843], [5.286, 9.071, 21.876], [1.447, 3.825, 22.361], [1.449, 0.324, 22.363], [7.389, 2.298, 14.311], [6.104, 6.294, 13.55], [1.1, 8.207, 13.674], [9.727, 8.307, 11.816], [4.092, 3.589, 19.348], [0.914, 10.033, 15.248], [9.351, 8.537, 16.088], [5.327, 6.653, 16.01], [5.817, 4.17, 14.964], [1.289, 3.972, 20.214], [7.012, 8.335, 14.98], [4.548, 9.039, 15.619], [1.757, 5.646, 15.542], [7.864, 4.54, 12.951], [0.372, 4.747, 13.199], [4.086, 0.484, 19.77], [7.771, 7.356, 17.582], [2.905, -0.022, 16.802], [3.151, 10.231, 13.935]]}, "run_times": ["melt and quench of 2 cells with the learned potential PET-MAD, 64 runs (163 atoms): 2,132 to 4,833 s each on 4 vCPUs (AMD EPYC, Intel Xeon).", "r²SCAN relaxation, 127 runs (163 atoms): 269 to 2,180 s each on 16 vCPUs (AMD EPYC, Intel Xeon).", "HSE06 single point, 4 runs (163 atoms): 701 to 1,604 s each on 16 vCPUs (AMD EPYC, Intel Xeon)."]}